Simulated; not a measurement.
{"material": "amorphous SiO₂/largely crystalline HfO₂ with an oxide layer of 75% Tc and 25% Be", "family": "dipole layers between amorphous silica and largely crystalline hafnia", "design": {"dopant": "Be", "codopant": "Tc", "share": 75}, "added_cations_1e14_per_cm2": {"Be": 1.81, "Tc": 5.44}, "method": "Learned potentials made this structure. NEP89 quenched the two films, and PET-MAD relaxed them, and then, with every mass set to 25 u, melted the middle of the stack at 5000 K, held it at 3200 K for 4.5 ps, cooled it to 1400 K in 9 ps and then to 100 K, and relaxed it. r²SCAN at 500 eV (PAW, Γ point, dipole correction) then relaxed it for up to 12 steps, towards 0.12 eV/Å. Atoms tagged 0 stayed where the potentials put them, and those tagged 2 moved as one body. The undoped stacks' and crystalline oxides' values were calculated beforehand in the DFT code, with the same PAW files. A threshold shift is the vacuum step of a blank, which is the same stack with a layer of HfO₂, less this stack's. In trials with Tc alone, no chain of bonds joined the silica to the hafnia in 8 of 11 cells. The shift of such a cell is that of two separate faces with the oxide between them, and not of a bonded gate stack.", "check_against_measurements": "This method missed its check: for six elements, differences between mean shifts were 0.32 V off, where 0.25 was allowed and predicting no change gives 0.44. That supports a large change's direction, and not its size. The other quantities are unchecked. No measured shift was compared for Be. No measured shift was compared for Tc.", "limits": "There is no silicon channel, gate metal or fixed charge, and the layer was put at the interface by hand. The potentials have no explicit long-range electrostatics. PET-MAD's energies favour large dipoles more than r²SCAN's do, so it probably exaggerates differences between layers. The slab's free faces can set its gap. The melt's height is fixed by an assumed volume for each oxide, which the added thickness mostly repeats.", "note": "This is one small glass. Its step scatters from glass to glass by 0.6 to 1.2 V, depending on the layer, so only the mean of many is a prediction. A state's shares are as the DFT code divides it among the atoms, and another division would give other shares.", "zero_of_the_shifts": "The blank only adds HfO₂ to HfO₂, which should shift nothing, yet its vacuum step lies 0.26 ± 0.05 V from that of the stack with no layer, for an unknown cause. So the zero of these shifts is unsure by about that much, and those from the blank were mostly more negative than the measured ones.", "left_out_of_the_mean_because": "the gap was under 0.2 eV", "r2SCAN": {"vacuum_step_hafnia_less_silica_eV": -0.927, "slab_gap_eV": 0.077, "highest_filled_state_shares": {"O": 0.43, "Si": 0.0, "Hf": 0.04, "Be": 0.0, "Tc": 0.53}, "lowest_empty_state_shares": {"O": 0.45, "Si": 0.0, "Hf": 0.03, "Be": 0.0, "Tc": 0.52}, "threshold_shift_V": -0.041, "largest_force_left_eV_per_angstrom": 0.104, "dopants": {"Be": {"effective_coordination_number": 2.93, "oxygen_bond_angstrom": 1.542, "share_of_its_oxygens_on_Si": 0.17, "share_of_its_oxygens_on_Hf": 0.5}, "Tc": {"effective_coordination_number": 3.9, "oxygen_bond_angstrom": 1.734, "share_of_its_oxygens_on_Si": 0.04, "share_of_its_oxygens_on_Hf": 0.38}}, "Si_O_Si_bridges": 46, "oxygens_on_one_Si": 4, "O_O_bonds": 1}, "structure_from_the_learned_potentials": {"cell_angstrom": [10.5, 10.5, 31.0], "elements": "O O O Si O O Si O O Si Si Si O O Si Si O Si O Si O Si Si Si O O Si O Si O O O Si Si O O Si O O Si O O Si O O O O O O O O O O Si O Si Si O O Si O O O O O O O O Si O O O O Hf Hf O O O O O O O O Hf Hf O O Hf O O O Hf O O O O Hf Hf O O O O Hf O Hf O O O Hf O Hf Hf O O O O O Hf Hf Hf O O O Hf Hf O O Hf O Hf O O O Hf O Hf O O O O Hf O Hf O O O Be O Tc Tc O O O O Tc O Tc O O O O O O O O O O O O Tc O Tc O Be O", "tags": "0110111100111100010000100000110111010111101111010000110011100111100010102121122122212112121111111122221112222122121112211221221112222211211222111111111111111111111111111111111", "positions_angstrom": [[9.99, 1.163, 5.199], [6.526, 1.288, 10.594], [3.994, 8.283, 13.078], [6.334, 0.602, 6.988], [10.06, 8.234, 9.163], [7.518, 5.232, 12.208], [8.3, 3.902, 11.678], [0.266, 9.18, 11.305], [8.33, 4.993, 7.691], [7.31, 4.896, 8.955], [10.492, 1.686, 9.096], [4.114, 9.166, 9.282], [8.191, 9.68, 10.522], [0.592, 2.769, 10.114], [10.016, 8.405, 7.579], [2.273, 7.023, 6.809], [2.165, 5.665, 5.91], [7.398, 6.594, 11.337], [5.89, 4.426, 8.275], [10.462, 2.546, 5.988], [2.137, 4.033, 7.98], [7.879, 7.685, 5.765], [3.635, 4.27, 11.566], [8.198, 4.75, 6.074], [9.816, 9.944, 7.078], [5.176, 10.099, 6.436], [4.969, 8.501, 6.658], [7.59, 0.715, 5.97], [5.048, 1.496, 11.188], [7.066, 6.278, 9.775], [8.616, 7.689, 7.203], [4.65, 2.995, 11.698], [0.759, 4.031, 11.079], [9.422, 8.63, 10.597], [2.608, 6.528, 8.334], [7.93, 3.871, 10.073], [9.007, 10.452, 5.753], [2.109, 3.868, 12.002], [3.619, 4.747, 10.024], [7.654, 0.495, 9.744], [2.498, 10.101, 11.74], [3.49, 7.952, 6.214], [4.869, 6.921, 12.9], [8.805, 7.38, 11.4], [8.948, 1.407, 9.482], [4.826, 0.443, 12.443], [8.546, 9.016, 5.002], [9.896, 4.195, 11.909], [6.987, 0.029, 8.353], [0.841, 7.789, 6.858], [8.214, 6.169, 5.231], [1.482, 3.083, 5.627], [4.726, 8.994, 10.751], [3.993, 9.585, 12.082], [6.249, 7.796, 5.92], [5.566, 3.624, 6.876], [2.351, 5.162, 9.111], [6.18, 7.351, 12.064], [0.919, 0.396, 9.44], [2.477, 4.132, 6.395], [10.492, 2.224, 7.57], [7.808, 2.683, 12.551], [4.352, 0.283, 8.879], [2.501, 8.928, 9.446], [4.124, 5.584, 12.401], [5.664, 2.043, 7.188], [4.088, 3.887, 6.248], [4.992, 8.235, 8.247], [1.529, 9.795, 10.464], [6.736, 4.058, 5.827], [1.061, 5.299, 10.094], [9.41, 3.754, 5.644], [3.586, 0.43, 23.985], [1.324, 2.046, 20.472], [2.173, 5.687, 24.47], [2.572, 5.956, 18.106], [8.936, 8.958, 18.333], [8.794, 2.188, 25.949], [8.796, 9.184, 25.95], [3.012, 3.536, 19.981], [1.058, 0.437, 24.184], [6.309, 3.938, 24.185], [0.736, 9.188, 25.996], [9.11, 0.448, 18.447], [10.09, 0.436, 25.576], [10.457, 0.675, 19.89], [0.066, 3.686, 20.052], [2.174, 9.187, 24.47], [5.223, 2.097, 19.106], [8.795, 5.688, 25.952], [7.911, 3.909, 20.239], [6.643, 2.086, 20.611], [5.735, 8.574, 18.759], [5.513, 6.011, 18.835], [10.019, 5.764, 21.765], [6.882, 7.333, 16.528], [3.39, 7.489, 21.887], [6.476, 5.433, 20.748], [8.838, 7.431, 23.992], [3.544, 9.185, 25.943], [8.838, 0.432, 23.993], [0.736, 2.188, 25.997], [7.657, 7.575, 18.44], [4.835, 8.909, 21.796], [9.305, 3.897, 21.869], [6.31, 0.439, 24.184], [3.585, 3.934, 23.986], [1.057, 3.937, 24.182], [4.838, 7.437, 25.571], [7.803, 2.206, 22.303], [7.426, 9.188, 24.477], [2.172, 2.188, 24.469], [7.536, 9.32, 22.337], [5.984, 2.187, 25.998], [7.555, 5.576, 22.398], [8.497, 5.82, 18.227], [10.4, 2.086, 22.036], [4.837, 0.436, 25.57], [10.09, 3.936, 25.576], [9.203, 0.338, 21.806], [2.627, 2.255, 22.258], [1.059, 7.436, 24.183], [6.311, 7.438, 24.186], [3.615, 4.134, 21.868], [4.838, 3.937, 25.57], [5.984, 5.686, 25.998], [10.03, 9.049, 21.708], [9.363, 4.075, 18.511], [4.748, 5.992, 21.543], [7.424, 2.188, 24.476], [3.543, 2.185, 25.94], [3.545, 5.688, 25.941], [0.738, 5.686, 25.996], [10.09, 7.436, 25.576], [2.052, 2.041, 18.161], [8.969, 7.419, 21.923], [3.587, 7.433, 23.985], [8.677, 2.365, 17.96], [2.341, 9.176, 22.36], [8.835, 3.935, 23.993], [7.425, 5.688, 24.478], [5.984, 9.189, 25.997], [3.627, 0.202, 21.862], [0.641, 7.228, 16.559], [3.931, 1.176, 9.965], [2.384, 5.691, 22.325], [6.147, 9.701, 21.793], [3.964, 3.905, 17.332], [1.489, 5.791, 16.771], [5.898, 0.66, 16.015], [6.616, 1.722, 14.808], [7.103, 0.289, 17.195], [2.333, 5.458, 15.356], [0.332, 4.473, 17.136], [4.417, 7.417, 18.503], [10.382, 0.342, 16.768], [7.059, 6.267, 15.157], [8.381, 6.82, 14.31], [3.991, 7.737, 16.923], [4.482, 1.343, 16.732], [3.267, 7.794, 19.784], [5.491, 3.638, 21.313], [5.473, 9.725, 15.267], [7.315, 4.678, 15.643], [7.566, 7.206, 20.425], [5.577, 0.68, 21.53], [5.435, 6.455, 14.378], [7.932, 0.563, 20.161], [9.232, 1.658, 14.52], [10.338, 0.379, 15.013], [2.79, 0.677, 20.209], [3.66, 2.661, 18.399], [9.757, 9.414, 14.44], [7.864, 2.078, 13.887], [1.379, 0.656, 14.416]]}, "structure_after_r2SCAN": {"cell_angstrom": [10.5, 10.5, 31.0], "elements": "O O O Si O O Si O O Si Si Si O O Si Si O Si O Si O Si Si Si O O Si O Si O O O Si Si O O Si O O Si O O Si O O O O O O O O O O Si O Si Si O O Si O O O O O O O O Si O O O O Hf Hf O O O O O O O O Hf Hf O O Hf O O O Hf O O O O Hf Hf O O O O Hf O Hf O O O Hf O Hf Hf O O O O O Hf Hf Hf O O O Hf Hf O O Hf O Hf O O O Hf O Hf O O O O Hf O Hf O O O Be O Tc Tc O O O O Tc O Tc O O O O O O O O O O O O Tc O Tc O Be O", "tags": "0110111100111100010000100000110111010111101111010000110011100111100010102121122122212112121111111122221112222122121112211221221112222211211222111111111111111111111111111111111", "positions_angstrom": [[9.99, 1.163, 5.199], [6.536, 1.292, 10.596], [4.06, 8.293, 13.135], [6.334, 0.602, 6.988], [10.07, 8.234, 9.157], [7.547, 5.229, 12.211], [8.337, 3.907, 11.679], [0.268, 9.191, 11.296], [8.33, 4.993, 7.691], [7.31, 4.896, 8.955], [10.502, 1.695, 9.105], [4.122, 9.153, 9.299], [8.2, 9.681, 10.513], [0.588, 2.784, 10.124], [10.016, 8.405, 7.579], [2.273, 7.023, 6.809], [2.165, 5.665, 5.91], [7.413, 6.584, 11.336], [5.89, 4.426, 8.275], [10.462, 2.546, 5.988], [2.137, 4.033, 7.98], [7.879, 7.685, 5.765], [3.671, 4.303, 11.609], [8.198, 4.75, 6.074], [9.816, 9.944, 7.078], [5.176, 10.099, 6.436], [4.969, 8.501, 6.658], [7.59, 0.715, 5.97], [5.061, 1.5, 11.2], [7.06, 6.273, 9.776], [8.616, 7.689, 7.203], [4.663, 3.003, 11.69], [0.785, 4.048, 11.087], [9.43, 8.631, 10.59], [2.608, 6.528, 8.334], [7.942, 3.875, 10.074], [9.007, 10.452, 5.753], [2.136, 3.891, 12.008], [3.636, 4.811, 10.068], [7.661, 0.498, 9.743], [2.512, 10.063, 11.763], [3.49, 7.952, 6.214], [4.942, 6.925, 12.989], [8.819, 7.371, 11.373], [8.956, 1.408, 9.474], [4.841, 0.437, 12.441], [8.546, 9.016, 5.002], [9.926, 4.243, 11.906], [6.987, 0.029, 8.353], [0.841, 7.789, 6.858], [8.214, 6.169, 5.231], [1.482, 3.083, 5.627], [4.719, 8.962, 10.768], [4.014, 9.567, 12.109], [6.249, 7.796, 5.92], [5.566, 3.624, 6.876], [2.372, 5.162, 9.118], [6.203, 7.34, 12.073], [0.938, 0.415, 9.458], [2.477, 4.132, 6.395], [10.492, 2.224, 7.57], [7.922, 2.668, 12.568], [4.381, 0.27, 8.905], [2.507, 8.939, 9.445], [4.19, 5.571, 12.513], [5.664, 2.043, 7.188], [4.088, 3.887, 6.248], [4.992, 8.235, 8.247], [1.542, 9.801, 10.474], [6.736, 4.058, 5.827], [1.078, 5.303, 10.088], [9.41, 3.754, 5.644], [4.204, 0.678, 24.224], [1.942, 2.287, 20.656], [2.792, 5.934, 24.709], [3.186, 6.205, 18.401], [9.339, 9.234, 18.435], [9.412, 2.436, 26.188], [9.414, 9.432, 26.189], [3.604, 3.754, 20.231], [1.676, 0.685, 24.423], [6.928, 4.186, 24.424], [1.355, 9.435, 26.235], [9.695, 0.683, 18.675], [10.708, 0.684, 25.816], [11.053, 0.888, 20.079], [0.614, 3.927, 20.282], [2.793, 9.434, 24.709], [5.837, 2.368, 19.34], [9.413, 5.936, 26.191], [8.487, 4.165, 20.451], [7.189, 2.329, 20.817], [6.292, 8.858, 18.928], [6.132, 6.316, 19.074], [10.596, 5.988, 22.018], [7.293, 7.52, 16.614], [3.982, 7.735, 22.119], [7.054, 5.692, 20.973], [9.456, 7.679, 24.231], [4.162, 9.432, 26.182], [9.456, 0.68, 24.232], [1.354, 2.435, 26.236], [8.135, 7.772, 18.606], [5.438, 9.146, 22.066], [9.896, 4.104, 22.085], [6.928, 0.687, 24.423], [4.203, 4.182, 24.225], [1.675, 4.184, 24.421], [5.456, 7.684, 25.81], [8.409, 2.458, 22.535], [8.044, 9.435, 24.716], [2.791, 2.435, 24.708], [8.124, 9.571, 22.572], [6.602, 2.435, 26.237], [8.118, 5.88, 22.631], [8.99, 6.016, 18.311], [11.0, 2.31, 22.248], [5.455, 0.683, 25.809], [10.708, 4.184, 25.815], [9.79, 0.588, 22.023], [3.227, 2.484, 22.501], [1.678, 7.684, 24.422], [6.929, 7.686, 24.425], [4.214, 4.375, 22.081], [5.456, 4.184, 25.81], [6.603, 5.934, 26.238], [10.607, 9.294, 21.941], [9.886, 4.313, 18.754], [5.322, 6.234, 21.752], [8.043, 2.436, 24.715], [4.161, 2.432, 26.179], [4.163, 5.936, 26.18], [1.356, 5.933, 26.235], [10.708, 7.684, 25.814], [2.55, 2.351, 18.461], [9.557, 7.646, 22.143], [4.205, 7.68, 24.224], [9.286, 2.592, 18.146], [2.942, 9.425, 22.61], [9.453, 4.183, 24.232], [8.043, 5.935, 24.717], [6.602, 9.437, 26.236], [4.217, 0.452, 22.101], [1.212, 7.513, 16.94], [3.942, 1.165, 9.978], [2.99, 5.935, 22.578], [6.729, 9.954, 22.051], [4.635, 4.21, 17.62], [2.072, 6.077, 17.083], [6.255, 0.911, 16.262], [6.837, 1.948, 14.952], [7.572, 0.638, 17.316], [2.865, 5.772, 15.633], [0.935, 4.757, 17.43], [4.941, 7.692, 18.721], [10.802, 0.606, 16.819], [7.264, 6.521, 15.202], [8.401, 7.145, 14.16], [4.5, 8.011, 17.138], [4.843, 1.613, 17.034], [3.841, 8.084, 20.05], [6.108, 3.898, 21.588], [5.815, 9.934, 15.605], [7.675, 4.947, 15.597], [8.236, 7.412, 20.582], [6.174, 0.925, 21.779], [5.594, 6.587, 14.484], [8.528, 0.836, 20.369], [9.418, 1.652, 14.534], [10.676, 0.538, 15.081], [3.364, 0.879, 20.447], [4.229, 2.899, 18.557], [10.262, 9.484, 14.614], [8.043, 2.139, 13.945], [1.654, 0.947, 14.407]]}, "run_times": ["melt and quench of 2 cells with the learned potential PET-MAD, 64 runs (175 atoms): 2,237 to 7,540 s each on 4 vCPUs (AMD EPYC, Intel Xeon).", "r²SCAN relaxation, 126 runs (175 atoms): 213 to 1,659 s each on 16 vCPUs (AMD EPYC, Intel Xeon).", "HSE06 single point, 3 runs (175 atoms): 982 to 1,616 s each on 16 vCPUs (AMD EPYC, Intel Xeon)."]}